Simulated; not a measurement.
{"formula": "Ca2AlGeP", "space_group": "P2_1/m", "property": "elastic stiffness", "method": {"name": "r²SCAN, from the stresses under strains of about 1% with the atoms relaxed, at 0 K", "program": "dft", "known_error": "In our tests of r²SCAN on semiconductors and insulators without moments, the bulk modulus was typically 6% from the measured one (167 crystals), and the shear modulus 4%, mostly too high (57). The strained cells have tetrahedra with Blöchl's correction."}, "notes": ["The constants are the independent ones, in Voigt's notation, with x along a and y in the plane of a and b.", "The first three moduli are a polycrystal's, as Hill's means of Reuss's and Voigt's bounds, and they give the sound speeds and the Debye temperature. The hydrostatic bulk modulus is a single crystal's, in the limit of zero pressure. The minimum conductivity is Cahill's estimate of what vibrations alone would carry in the same solid fully disordered, at high temperature, and isn't the crystal's.", "An elastically stable crystal can still have unstable vibrations."], "caution": "The crystal's structure or ground state is in some doubt; see the notes after the results.", "structure": {"cell": {"a": 6.63, "b": 4.219, "c": 8.521, "beta": 94.52}, "sites": [["Ca", "2e", 0.1444, 0.25, 0.3533], ["Ca", "2e", 0.2387, 0.25, 0.915], ["Al", "2e", 0.5215, 0.25, 0.636], ["Ge", "2e", 0.699, 0.25, 0.3742], ["P", "2e", 0.7692, 0.25, 0.8594]], "relaxed_in": "r²SCAN", "starting_structure": "a calculated one from the Alexandria database"}, "values": {"bulk_modulus_GPa": 54.1, "shear_modulus_GPa": 29.3, "young_modulus_GPa": 74.5, "poisson_ratio": 0.27, "elastically_stable": true, "elastic_constants_GPa": {"C11": 69.8, "C12": 40.7, "C13": 42.9, "C22": 116, "C23": 21.1, "C33": 94.4, "C44": 32.2, "C55": 35.3, "C66": 33.0, "C15": 5.8, "C25": -0.3, "C35": -8.5, "C46": 6.2}, "density_g_per_cm3": 2.95, "hydrostatic_bulk_modulus_GPa": 53.7, "bulk_modulus_bounds_GPa": [53.7, 54.4], "shear_modulus_bounds_GPa": [26.9, 31.8], "universal_anisotropy_index": 0.94, "bulk_over_shear_modulus": 1.84, "young_moduli_along_x_y_z_GPa": [39.2, 91.9, 63.6], "linear_compressibilities_along_x_y_z_per_TPa": [7.87, 4.76, 5.97], "longitudinal_sound_speed_km_per_s": 5.62, "transverse_sound_speed_km_per_s": 3.16, "mean_sound_speed_km_per_s": 3.51, "debye_temperature_K": 364, "minimum_lattice_thermal_conductivity_W_per_m_K": 0.8}, "ground_state": {"method": "r²SCAN", "program": "dft", "energy_above_hull_meV_per_atom": 36, "magnetic_order": "none"}, "notes_on_the_results": {"notes": ["The remaining notes are on the crystal's structure and ground state.", "In r²SCAN, a gap as narrow as this crystal's is often half the real one, or less."]}, "run_times": {"this_property": ["r²SCAN relaxation in a fixed cell for the elastic constants, 8 runs (10 atoms, 1,280 k-points): from 32 s to 83 s (both of those: 4 steps) on 16 vCPUs (AMD EPYC), summing to 7.5 min."]}}